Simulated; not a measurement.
{"formula": "CdHfCl6", "space_group": "P-31c", "property": "orbital make-up of the electronic states", "method": {"name": "r²SCAN+rVV10, with Löwdin's projections of the states", "program": "our DFT code", "known_error": "In our tests on 61 crystals, our DFT code and VASP agreed within 0.05 eV on a centre and 1 point on a share nine times in ten, but another choice of orbitals often changes a share by 10 to 60% of itself, and typically moves a centre by 0.1 eV, or by 0.3 for an early metal's d and 0.7 for a metal's p."}, "notes": ["Our DFT code projects the states on free atoms' orbitals, made orthogonal by Löwdin's method, and our own script averages over energy, so counts and shares are approximate.", "A shell's centre is the mean energy of the middle 80% of its filled states, over all its element's atoms, and its marks are the means around their 10% and 90% points. Its count includes its share of the bonds, so a formally empty shell has one too.", "In our tests against measurement (in arXiv:1505.05245 and arXiv:2007.11150), r²SCAN put the d states of Zn and Cd 1.6 to 3.2 eV too high.", "Energies are from the valence-band top, and states are counted down to −17 eV. A shell may have gaps between its marks, so its centre is a mean and needn't be a level. Weight in a distant band can pull a mark far out, and the centre too.", "The shares of the highest filled and the lowest empty state are means over any states that are degenerate with them. Those within 0.3 eV can differ, since a flatter band nearby can outweigh that state.", "The rest of the states lies in shells that aren't named, such as most elements' outer s, or in no orbital, as between the atoms. Most metals' empty p shells aren't projected on, so their neighbours' counts and shares take in part of that weight.", "These states are calculated without spin–orbit coupling, which would split Hf 5d.", "The remaining notes are on the crystal's structure and ground state.", "The gap of a halide in r²SCAN+rVV10 is typically 25 to 35% too narrow, by our tests."], "structure": {"cell": {"a": 6.474, "c": 11.673}, "sites": [["Cd", "2a", 0, 0, 0.25], ["Hf", "2c", "1/3", "2/3", 0.25], ["Cl", "12i", 0.0288, 0.3535, 0.1273]], "relaxed_in": "r²SCAN+rVV10", "starting_structure": "a calculated one, made by putting other elements into a structure from the Materials Project or the Crystallography Open Database and relaxing it with the learned potential PET-OMat"}, "values": {"filled_shells": {"Cd 4d": {"electrons_per_atom": 10.0, "centre_eV": -6.42, "lower_mark_eV": -6.5, "upper_mark_eV": -5.9}, "Hf 5d": {"electrons_per_atom": 2.4, "centre_eV": null, "lower_mark_eV": null, "upper_mark_eV": -1.3}, "Cl 3p": {"electrons_per_atom": 5.4, "centre_eV": -1.42, "lower_mark_eV": -3.0, "upper_mark_eV": -0.2}}, "shares_within_0.3_eV_of_the_valence_band_top_percent": {"Cl 3p": 96, "Cd 4d": 3, "the rest": 1}, "shares_within_0.3_eV_of_the_conduction_band_bottom_percent": {"Hf 5d": 64, "Cl 3p": 11, "the rest": 24}, "shares_of_the_highest_filled_state_percent": {"Cl 3p": 95, "Cd 4d": 4}, "shares_of_the_lowest_empty_state_percent": {"Hf 5d": 58, "Cl 3p": 8, "the rest": 34}}, "ground_state": {"method": "r²SCAN+rVV10", "program": "our DFT code", "energy_above_hull_meV_per_atom": 0, "magnetic_order": "none"}, "notes_on_the_results": {"notes": ["Part of Hf 5d lies far down, among the s bands, which pull its lower mark down to −13.7 eV, and can pull its centre too, which comes out at −3.65 eV, so neither is given as a value."]}, "run_times": {"this_property": ["Our DFT code, r²SCAN+rVV10 single point with density of states (16 atoms, 75 k-points, 500-point k-mesh for the density of states): 27 s on 16 vCPUs (Intel Xeon)."]}}